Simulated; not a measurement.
{"formula": "ZnInGaO4", "space_group": "R3m", "property": "point defect", "of": {"defect": "interstitial Mg"}, "method": {"name": "HSE06 supercell at one k-point, with the atoms relaxed from where r²SCAN left them after a search in PBEsol, and corrected for its size, with r²SCAN's changes of energy in a larger supercell of 175 atoms", "program": "VASP 6.6.1, with our DFT code for the band gap and the permittivities, and pydefect 0.10.1 for the correction", "known_error": "This sort of defect wasn't checked systematically, but donors' levels deeper than 0.1 eV were 0.3 eV from measured ones on average, and anion vacancies' 0.5 eV; those tests had no larger supercell and no relaxation in the hybrid. This method failed a later check on impurities of many sorts, though it would have passed without the cases in Ge. It missed 11 of 52 measured levels, and we allowed at most a fifth. With each missed one put at a band edge, it was off by 17% of the gap on average, and a guess of mid-gap by 24%. That leaves out 54 more, which it hadn't settled or hadn't been run for. Of the 33 in hosts other than Ge it missed 2, and was off by 9%, against that guess's 24%."}, "notes": ["Charges from +2 to 0 were calculated, in a supercell of 63 atoms whose images lie 9.9 Å apart. There, at one mean-value k-point, away from Γ, VASP relaxed 20 defect structures with PBEsol, and then, with r²SCAN, the best at each charge that the defect held. A relaxation stops, often at its first step in the second functional, once it is predicted to gain under 4 meV more in the first or 8 meV in the second, and that gain is counted. One that runs out of steps may have up to 50 meV left. The size correction (after Kumagai and Oba) uses a static permittivity of 9.4 to 13.0 by axis.", "Only its likeliest places were calculated, so a lower one may have been missed. Only the nearest neighbours are listed, so longer bonds may be left out.", "The remaining notes are on the crystal's structure and ground state.", "The gap of an oxide of Zn, Cd, In or tetravalent Sn in r²SCAN is often half the real one."], "caution": "Some of these results are doubtful; see the notes after them.", "values": {"host_band_gap_eV": 3.03, "stable_charges": [2, 1, 0], "further_charges_may_be_stable": true, "transition_levels": [{"charges": "+2/+1", "above_valence_band_eV": 2.92, "below_conduction_band_eV": 0.11, "kind": "shallow donor"}, {"charges": "+1/0", "above_valence_band_eV": 3.0, "below_conduction_band_eV": 0.03, "kind": "shallow donor"}]}, "structure": {"cell": {"a": 3.311, "c": 25.764}, "sites": [["Zn", "3a", 0, 0, 0], ["In", "3a", 0, 0, 0.2157], ["Ga", "3a", 0, 0, 0.4316], ["O", "3a", 0, 0, 0.0977], ["O", "3a", 0, 0, 0.3553], ["O", "3a", 0, 0, 0.5074], ["O", "3a", 0, 0, 0.9235]], "relaxed_in": "r²SCAN", "starting_structure": "a calculated one from the Materials Project"}, "ground_state": {"method": "r²SCAN", "program": "our DFT code", "energy_above_hull_meV_per_atom": 22, "magnetic_order": "none"}, "notes_on_the_results": {"notes": ["VASP then relaxed the perfect cell and two of the defect's structures in HSE06, on the same lattice. The perfect cell's atoms moved by up to 0.02 Å, which gained 0.02 eV, and the defect's structures were given the same moves beforehand. The valence-band top is the perfect cell's highest level, moved by r²SCAN's step from its k-point to the true top. The gap of 3.03 eV is HSE06's by our DFT code on r²SCAN's structure, plus the 0.02 eV by which relaxing widened it at the cell's k-point.", "With r²SCAN, VASP also relaxed the states that are stable or nearly so in a larger supercell, of 175 atoms whose images lie 12.8 Å apart, and corrected them likewise. That changed their energies by −0.19 eV at +2. HSE06 wasn't run in that cell, and its energies at those charges are given the same changes.", "As the Fermi level rises through the gap, the defect's charge goes from +2 to +1, then 0. (+2/+1) is shallow: no deeper state of its electron was found, and a hydrogen-like model with a calculated band mass of 0.23 free-electron masses binds it by roughly 0.11 eV. (+1/0) is shallow: no deeper state of its electron was found, and a hydrogen-like model with a calculated band mass of 0.23 free-electron masses binds it by roughly 0.029 eV. No negative state was found to be stable in the gap.", "Counting from the valence-band top, the study from r²SCAN's energies, in HSE06's gap of 3.01 eV on r²SCAN's structure, has (+2/+1) shallow, about 0.11 eV from the conduction-band bottom by a hydrogen-like model; (+1/0) shallow, about 0.029 eV from the conduction-band bottom by a hydrogen-like model.", "At a charge of +2, it has 6 O at 2.03 to 2.26 Å and 3 Zn at 2.42 Å.", "In HSE06 some of the charge is in a band at a charge of +1, so that state is left out.", "The defect's own relaxation in HSE06 gained 0.02 eV at +2.", "No run was made at a negative charge, since the search stops where PBEsol shows no level of the defect's own for more electrons, so such a state isn't ruled out.", "These further numbers aren't settled. A state at a charge of +1 isn't counted, since some of the charge is in a band. If it is counted, then by HSE06's own states, at +2 and +1, (+2/+1) lies 0.41 eV inside the conduction band. The energy of so spread an electron depends on the cell. At its one k-point, the perfect crystal's lowest empty level lies 0.98 eV above the conduction-band bottom, and the electron gains up to 0.18 eV by exchange with itself.", "A shallow level's depth isn't the hybrid's own, since the model takes its mass and permittivity from the study in r²SCAN. HSE06 often makes so wide a gap too narrow, by a few tenths of an eV or, in the widest, by over 2 eV, so levels may lie further from one edge or both than is given, and one just inside the true gap may be missed.", "The functionals r²SCAN, HSE06 and DD-RSH-CAM agree that this defect can turn positive (a donor level), and that it is stable at a charge of +2, +1 and 0. A level counts here however deep it is, and needn't dope the crystal. Further charges may be stable in each. Of the levels that can be compared, (+2/+1) differs most: r²SCAN, HSE06 and DD-RSH-CAM make it shallow by the same hydrogen-like model, and differ by 2% of the gap. These results aren't independent: each hybrid starts from r²SCAN's structures and spins and tries no other charge, and r²SCAN takes HSE06's band edges.", "Across a series of dopants between the atoms in this crystal, r²SCAN, HSE06 and DD-RSH-CAM agree on the trend of the levels that all three give as values. Among 9 dopants, 10 pairs of those levels have the same charges and lie at least 5% of the gap apart in some functional, and all three put 10 of these pairs in the same order. That leaves out any level that one of them doesn't settle, on which they may agree less. On whether a dopant can turn positive, negative, both or neither anywhere in the gap, they agree for 8 of the 9 whose stable charges all three give."]}, "run_times": {"this_property": ["Our DFT code, r²SCAN single point (7 atoms, 121 k-points): 4 s on 4 vCPUs (AMD EPYC).", "Our DFT code, HSE06 single point with band energies (7 atoms, 121 k-points, bands at 3 k-points): 31 s on 16 vCPUs (AMD EPYC).", "Our DFT code, r²SCAN single point with band energies (7 atoms, 432 k-points, bands at 4 k-points): 5 s on 4 vCPUs (AMD EPYC).", "Our DFT code, r²SCAN DFPT Γ-point phonons, permittivity and Born charges with their ground state (7 atoms, 256 k-points, further k-points of its own for the field's response): 15 s on 16 vCPUs (AMD EPYC).", "pydefect, finite-size charge corrections, 15 runs: 2 to 3 s each on 4 vCPUs (AMD EPYC), summing to 42 s.", "Its runs, timed or not, include those on the perfect crystal, and the semilocal search for the defect's structures."]}}